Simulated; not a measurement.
{"formula": "BaMn(SO4)2", "space_group": "C2/m", "property": "magnetic ordering temperature, exchange couplings and magnons", "method": {"name": "r²SCAN+U (U = 1.7 eV on Mn) fit to collinear orders' energies, with a classical Monte Carlo", "program": "The DFT code and UppASD 6.0.2", "known_error": "On oxides and fluorides with a U it was mostly too low, and came within a quarter of the measured ordering temperature for 7 of 9 in our first test but only 1 of 11 in a second, where it gave 0.1 to 2 times the measured one, and it was far too high for a ferromagnetic iodide."}, "notes": ["These values belong to the calculated collinear order, which may well not be the real one, and another order would have others.", "The couplings are from the energies of collinear orders, with the relaxed crystal held. 10 runs were made, in cells of up to 24 atoms. The k-meshes have 24 to 36 points.", "The Curie–Weiss temperature is much rougher than an ordering temperature, and can have the wrong sign where couplings compete.", "A coupling's neighbours are the number of such pairs that an atom of its first site has, on average.", "With the same couplings, quantum spins S would have mean-field and Curie–Weiss temperatures (S + 1)/S times as large as these classical ones.", "With a U the couplings and magnons may still be too strong. Classical spins order too low, which can hide that in the temperature.", "The remaining notes are on the crystal's structure and ground state.", "In our tests on oxides of divalent Mn or Ni, the gap in r²SCAN with a U was mostly too narrow, by up to 1.8 eV.", "r²SCAN+U can choose the wrong magnetic order, or give one to a crystal that really has none."], "caution": "Some of these results are doubtful; see the notes after them.", "values": {"neel_temperature_K": null, "mean_field_temperature_K": 6.5, "curie_weiss_temperature_K": -7.4, "model_keeps_the_order": null, "magnon_bandwidth_meV": null, "mean_spins_with_what_they_induce_μB": {"Mn": 5.0}, "chief_couplings": [{"pair": "Mn–Mn", "distance_Å": 4.95, "neighbours": 4, "spins": "half opposed", "J_meV": -0.06}, {"pair": "Mn–Mn", "distance_Å": 5.31, "neighbours": 2, "spins": "opposed", "J_meV": -0.85}]}, "structure": {"cell": {"a": 8.361, "b": 5.307, "c": 7.933, "beta": 94.72}, "sites": [["Ba", "2a", 0, 0, 0], ["Mn", "2c", 0, 0, 0.5], ["S", "4i", 0.3738, 0, 0.7182], ["O", "4i", 0.2461, 0, 0.5821], ["O", "4i", 0.3136, 0, 0.8896], ["O", "8j", 0.0245, 0.2717, 0.2947]], "relaxed_in": "r²SCAN+U (U = 1.7 eV on Mn)", "starting_structure": "a guess, made by putting other elements into a structure that a learned potential had relaxed, and scaling its cell"}, "ground_state": {"method": "r²SCAN+U", "program": "dft", "energy_above_hull_meV_per_atom": 19, "magnetic_order": "antiferromagnetic"}, "notes_on_the_results": {"notes": ["They are fitted to E = −Σ J e·e over pairs of unit vectors, so a positive J favours parallel spins. There are 4 couplings, out to 9.1 Å, which take in those of longer bonds. Of the couplings, 2 are too small to tell from none, and taken as none. The fit has no separate term for 2 bonds within that reach, the shortest at 8.36 Å, so their couplings are either missing or taken in by others. The fit misses the energies by 0.00 meV per spin, where those energies span 1.8 meV per spin.", "All of one atom's couplings add up to: Mn +1.69 meV. In such a sum each counts as positive where it favours this order. In the model, parallel spins lie 1.8 meV per spin above this order, with the structure held.", "Cooled in UppASD, the model ends in a spiral or canted state, under 0.01 meV per spin below this order. That gain is 0.2% of the cooled state's energy. In that state the Mn–Mn pairs at 4.95 Å that are parallel in this order have a mean cosine of +0.17, and the Mn–Mn pairs at 4.95 Å that are opposed in this order have a mean cosine of −0.24. The gain is under twice what the fit misses its own energies by, so it doesn't show which state is really lower.", "In a classical Monte Carlo (UppASD) the cooled state orders at 0.30 K, against 6.5 K in mean field. Since that state isn't the collinear order that was calculated, only the mean-field figure, which is nearly the same for both, is given as a value. In two directions or three the order has next to no stiffness against a slow twist, since its couplings are weak there, or cancel. The Monte Carlo's figure then rests on what little holds the order together, and on the shape of the sample that was simulated, so it isn't given as a value. Whether and where the real crystal orders would also depend on quantum fluctuations and on the anisotropy, which is left out."]}, "run_times": {"this_property": ["r²SCAN+U single point, 4 runs (24 atoms, spin-polarised): from 11 s to 16 s (both of those: 36 k-points) on 16 vCPUs (AMD EPYC), summing to 49 s.", "r²SCAN+U single point, 6 runs (24 atoms, 24 k-points, spin-polarised): 17 to 23 s each on 4 vCPUs (AMD EPYC), summing to 1.9 min.", "UppASD, classical Heisenberg Monte Carlo temperature scan with the model's ground state and spin waves (2 spins and 6 couplings per cell, supercells of some thousands of spins): 21 s on 16 vCPUs (Intel Xeon).", "Together these used 26 vCPU-minutes."]}}